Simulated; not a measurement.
{"formula": "C11H11BrS3Si", "space_group": "P-1", "property": "Bader charges", "method": {"name": "r²SCAN+rVV10, with Bader's analysis of the density", "program": "our DFT code", "known_error": "In our tests on over 100 crystals, our DFT code's and VASP's mean charges of an element differed by 0.01 e in the median, and by about 0.3 e at most, in perchlorates, where our DFT code's match a calculation with all the electrons."}, "notes": ["Sites are numbered by element in the order of the structure's list, and are given only where an element's atoms differ by 0.05 e or more.", "A Bader charge is not an oxidation state: in a salt it's usually smaller, and in an alloy it also counts how the atoms share the space.", "Our own script averages the atoms' charges, and gives any maximum of the density on a bond between two like atoms of a non-metal or metalloid to those atoms.", "The remaining notes are on the crystal's structure and ground state.", "In a crystal of molecules, the gap in r²SCAN+rVV10 was typically 35 to 45% narrower than by G₀W₀ in our tests."], "values": {"mean_charges_e": {"Si": 2.94, "C": -0.39, "H": 0.04, "S": 0.32, "Br": -0.07}, "charges_of_unlike_sites_e": {"C1": -0.81, "C2": -0.01, "C3": -0.05, "C4": -0.79, "C5": -0.84, "C6": -0.19, "C7": -0.79, "C8": 0.04, "C9": 0.07, "C10": -0.43, "C11": -0.42, "H1": 0.08, "H2": 0.02, "H3": 0.04, "H4": 0.01, "H5": 0.02, "H6": 0.04, "H7": 0.12, "H8": 0.02, "H9": 0.04, "H10": 0.01, "H11": 0.01, "S1": 0.33, "S2": 0.28, "S3": 0.34}, "mean_basin_volumes_Å3": {"Si": 4.5, "C": 12.0, "H": 7.0, "S": 25.7, "Br": 34.7}}, "structure": {"cell": {"a": 7.893, "b": 9.31, "c": 9.748, "alpha": 87.07, "beta": 80, "gamma": 68.42}, "sites": [["Si", "2i", 0.1378, 0.1928, 0.4281], ["C", "2i", 0.1123, 0.7257, 0.5864], ["C", "2i", 0.1646, 0.4558, 0.2653], ["C", "2i", 0.1729, 0.7486, 0.0224], ["C", "2i", 0.1756, 0.1461, 0.6117], ["C", "2i", 0.2344, 0.3428, 0.3588], ["C", "2i", 0.2469, 0.8433, 0.944], ["C", "2i", 0.2564, 0.015, 0.3161], ["C", "2i", 0.2826, 0.5376, 0.215], ["C", "2i", 0.2862, 0.6552, 0.1157], ["C", "2i", 0.4434, 0.4847, 0.274], ["C", "2i", 0.4487, 0.6846, 0.1036], ["H", "2i", 0.034, 0.4771, 0.2314], ["H", "2i", 0.1281, 0.7044, 0.6958], ["H", "2i", 0.1214, 0.2495, 0.6778], ["H", "2i", 0.1066, 0.0675, 0.656], ["H", "2i", 0.1797, 0.8066, 0.5476], ["H", "2i", 0.185, 0.6173, 0.5276], ["H", "2i", 0.1903, 0.924, 0.8654], ["H", "2i", 0.207, 0.9221, 0.3523], ["H", "2i", 0.2324, 0.04, 0.209], ["H", "2i", 0.3227, 0.0892, 0.617], ["H", "2i", 0.4059, 0.9699, 0.3137], ["S", "2i", 0.4028, 0.4237, 0.7862], ["S", "2i", 0.4473, 0.3378, 0.3881], ["S", "2i", 0.4612, 0.8208, 0.9814], ["Br", "2i", 0.054, 0.2654, 0.998]], "relaxed_in": "r²SCAN+rVV10", "starting_structure": "a measured one from the Crystallography Open Database"}, "ground_state": {"method": "r²SCAN+rVV10", "program": "our DFT code", "energy_above_hull_meV_per_atom": 231, "magnetic_order": "none"}, "notes_on_the_results": {"notes": ["The remaining notes are on the crystal's structure and ground state.", "Its volume ends 7% smaller than in the measured structure from which it began. The calculation leaves out thermal and zero-point expansion."]}, "run_times": {"this_property": ["Our DFT code, r²SCAN+rVV10 single point with Bader charges (54 atoms, 60 k-points): 31 s on 16 vCPUs (AMD EPYC)."]}}